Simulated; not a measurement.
{"material": "amorphous SiO₂/largely crystalline HfO₂ with an oxide layer of 50% Dy and 50% Ge", "family": "dipole layers between amorphous silica and largely crystalline hafnia", "design": {"dopant": "Ge", "codopant": "Dy", "share": 50}, "added_cations_1e14_per_cm2": {"Dy": 3.63, "Ge": 3.63}, "method": "Learned potentials made this structure. NEP89 quenched the two films, and PET-MAD relaxed them, and then, with every mass set to 25 u, melted the middle of the stack at 5000 K, held it at 3200 K for 4.5 ps, cooled it to 1400 K in 9 ps and then to 100 K, and relaxed it. r²SCAN in our DFT code at 500 eV (PAW, Γ point, dipole correction) then relaxed it for up to 12 steps, towards 0.12 eV/Å. Atoms tagged 0 stayed where the potentials put them, and those tagged 2 moved as one body. The undoped stacks' and crystalline oxides' values were calculated beforehand in our DFT code, with the same PAW files. A threshold shift is the vacuum step of a blank, which is the same stack with a layer of HfO₂, less this stack's. The learned potential is poor for open 4f shells, so it melted Y in place of Dy, and only the DFT relaxation tells the two apart. There Dy is trivalent, with its 4f electrons held in the core, so their levels are left out of the gap.", "check_against_measurements": "This method missed its check: for six elements, differences between mean shifts were 0.32 V off, where 0.25 was allowed and predicting no change gives 0.44. That supports a large change's direction, and not its size. The other quantities are unchecked. Measured with Dy alone, in other stacks: about −0.25 V from a 1 nm cap, of which an unknown share reached the interface (Van Elshocht et al., Journal of Vacuum Science and Technology B 27, 209, 2009). No measured shift was compared for Ge.", "limits": "There is no silicon channel, gate metal or fixed charge, and the layer was put at the interface by hand. The potentials have no explicit long-range electrostatics. PET-MAD's energies favour large dipoles more than r²SCAN's do, so it probably exaggerates differences between layers. The slab's free faces can set its gap. The melt's height is fixed by an assumed volume for each oxide, which the added thickness mostly repeats.", "note": "This is one small glass. Its step scatters from glass to glass by 0.6 to 1.2 V, depending on the layer, so only the mean of many is a prediction. A state's shares are as our DFT code divides it among the atoms, and another division would give other shares.", "caution": "Some of these results are doubtful; see the notes after them.", "zero_of_the_shifts": "The blank only adds HfO₂ to HfO₂, which should shift nothing, yet its vacuum step lies 0.26 ± 0.05 V from that of the stack with no layer, for an unknown cause. So the zero of these shifts is unsure by about that much, and those from the blank were mostly more negative than the measured ones. This layer's mean shift is negative from the blank and positive from the stack with no layer, so the calculation doesn't show which way it moves a threshold.", "threshold_shift_of_all_cells_V": {"mean": -0.188, "standard_error": 0.068, "cells": 127, "mean_from_the_stack_with_no_layer": 0.074}, "r2SCAN": {"vacuum_step_hafnia_less_silica_eV": -0.614, "slab_gap_eV": 3.868, "highest_filled_state_shares": {"O": 0.95, "Si": 0.0, "Hf": 0.01, "Ge": 0.01, "Dy": 0.03}, "lowest_empty_state_shares": {"O": 0.6, "Si": 0.12, "Hf": 0.02, "Ge": 0.23, "Dy": 0.03}, "threshold_shift_V": -0.994, "largest_force_left_eV_per_angstrom": 0.096, "dopants": {"Dy": {"effective_coordination_number": 5.11, "oxygen_bond_angstrom": 2.249, "share_of_its_oxygens_on_Si": 0.06, "share_of_its_oxygens_on_Hf": 0.69}, "Ge": {"effective_coordination_number": 3.96, "oxygen_bond_angstrom": 1.766, "share_of_its_oxygens_on_Si": 0.36, "share_of_its_oxygens_on_Hf": 0.29}}, "Si_O_Si_bridges": 44, "oxygens_on_one_Si": 8, "O_O_bonds": 0}, "structure_from_the_learned_potentials": {"cell_angstrom": [10.5, 10.5, 29.0], "elements": "O O O Si O Si O Si O O O Si Si O Si O Si O O Si O O O Si Si O O O Si Si O Si O Si O Si O Si O Si O O Si O Si O O O O Si O O O O O O O O O O Si O Si O Si O O O O O Si O Hf Hf O Hf O O O O O O Hf O Hf Hf O Hf O Hf O O O O O Hf Hf Hf O O Hf O Hf O O O O Hf Hf O O O Hf O O O Hf O O Hf O O O Hf O O O O O O Hf O Hf O O O Hf O O Hf O O Hf O O O Ge O Ge Dy Dy O Dy O O Ge Dy O Ge O O O O O O O", "tags": "1110100110100011111010010000001110010101011001001011010100111100100011102221121221221211112211121112121211212121221211222122212121112122121212211111111111111111111111", "positions_angstrom": [[2.641, 5.827, 9.876], [4.329, 1.886, 12.028], [4.48, 0.425, 9.754], [3.048, 6.274, 8.402], [7.881, 7.3, 14.422], [3.704, 4.766, 5.937], [3.866, 1.414, 7.447], [4.588, 0.414, 11.375], [3.745, 4.962, 12.042], [5.513, 8.206, 5.322], [7.335, 5.438, 12.285], [8.765, 9.824, 6.255], [5.03, 0.634, 8.264], [2.208, 0.648, 5.498], [2.303, 9.001, 11.409], [6.081, 10.291, 11.656], [5.639, 7.31, 9.002], [8.472, 8.849, 11.519], [8.554, 1.632, 9.766], [8.962, 6.721, 6.446], [5.747, 4.547, 16.321], [8.94, 5.704, 7.726], [10.147, 10.12, 5.41], [3.723, 6.235, 11.027], [7.987, 1.631, 8.241], [7.657, 6.452, 5.475], [0.04, 3.918, 8.883], [5.44, 9.821, 7.372], [5.764, 9.775, 5.766], [8.961, 4.293, 8.522], [3.383, 10.044, 12.031], [6.853, 8.88, 11.324], [1.114, 1.416, 9.091], [3.611, 1.467, 5.847], [2.461, 5.691, 5.334], [5.19, 5.932, 15.706], [8.666, 0.412, 7.444], [9.139, 2.005, 11.237], [1.766, 6.825, 7.581], [1.015, 10.295, 9.04], [6.324, 6.992, 7.519], [8.057, 4.531, 9.861], [6.846, 6.617, 13.314], [6.371, 1.542, 8.314], [6.106, 6.777, 5.914], [9.459, 0.631, 12.046], [8.414, 3.063, 7.592], [5.112, 5.533, 5.511], [2.148, 9.442, 9.851], [1.471, 6.856, 5.972], [6.501, 8.453, 9.774], [10.135, 9.85, 9.78], [4.819, 0.511, 5.17], [6.278, 7.847, 12.416], [8.879, 8.308, 6.851], [5.734, 3.684, 10.748], [3.632, 4.993, 7.557], [3.628, 3.132, 5.524], [3.061, 7.572, 11.671], [0.082, 2.756, 11.141], [9.852, 9.698, 11.369], [5.231, 6.318, 10.308], [1.202, 9.896, 5.917], [1.726, 8.403, 5.437], [7.216, 4.191, 11.227], [1.096, 9.805, 7.521], [4.09, 7.516, 8.6], [7.354, 10.024, 5.438], [8.027, 2.945, 11.956], [2.581, 3.196, 10.2], [1.006, 2.89, 9.802], [10.402, 6.494, 5.704], [4.113, 9.347, 23.396], [9.37, 9.342, 23.408], [5.26, 0.594, 23.83], [2.905, 9.294, 19.691], [1.736, 4.039, 20.172], [0.333, 2.342, 22.011], [9.417, 7.703, 19.702], [5.585, 5.846, 22.011], [5.256, 4.097, 23.825], [9.561, 4.281, 14.719], [4.109, 5.843, 23.395], [8.116, 2.342, 21.825], [5.735, 0.762, 18.187], [1.451, 0.594, 22.293], [7.028, 2.346, 18.032], [7.345, 8.99, 16.067], [1.35, 9.229, 18.358], [8.38, 5.816, 19.689], [0.336, 9.344, 22.013], [8.111, 5.846, 21.824], [1.797, 0.627, 20.143], [9.692, 5.746, 17.936], [4.476, 5.812, 18.249], [1.445, 7.593, 22.289], [5.696, 4.12, 18.359], [3.143, 2.276, 19.677], [6.925, 7.626, 20.191], [2.819, 0.599, 23.768], [0.499, 7.445, 18.438], [0.013, 7.588, 23.823], [3.145, 5.779, 19.781], [5.255, 7.594, 23.826], [3.536, 5.844, 15.704], [6.918, 0.641, 20.076], [8.074, 0.594, 23.786], [5.595, 7.465, 18.565], [4.11, 2.343, 23.398], [4.26, 0.442, 19.514], [2.858, 5.84, 21.806], [8.923, 8.215, 16.888], [1.447, 4.092, 22.291], [2.864, 9.355, 21.808], [9.53, 4.107, 19.922], [5.591, 9.347, 22.016], [8.376, 2.353, 19.61], [4.21, 7.611, 20.056], [2.816, 4.095, 23.764], [9.367, 2.34, 23.408], [0.33, 5.841, 22.008], [4.476, 2.401, 17.879], [8.07, 7.595, 23.781], [6.701, 4.095, 22.307], [0.012, 4.091, 23.825], [1.833, 2.493, 18.16], [2.863, 2.342, 21.807], [0.41, 1.526, 15.864], [2.816, 7.596, 23.758], [6.802, 9.316, 18.143], [8.18, 9.364, 19.741], [4.277, 3.99, 19.904], [9.365, 5.84, 23.407], [9.617, 2.602, 17.922], [8.069, 4.093, 23.781], [8.119, 9.352, 21.825], [0.52, 4.13, 18.436], [0.017, 0.591, 23.828], [1.678, 7.556, 20.197], [6.705, 0.595, 22.31], [1.727, 5.838, 18.384], [5.59, 2.344, 22.017], [6.7, 7.595, 22.308], [1.136, 4.253, 16.374], [7.0, 4.011, 20.09], [1.973, 3.259, 13.988], [4.027, 3.416, 11.236], [5.782, 7.354, 16.375], [3.736, 9.536, 16.333], [0.584, 0.682, 17.912], [2.498, 2.436, 15.973], [1.099, 6.132, 14.246], [8.985, 2.233, 15.804], [0.756, 9.082, 12.013], [6.979, 5.864, 18.322], [0.832, 4.361, 14.605], [9.504, 6.423, 15.729], [3.149, 8.478, 15.037], [2.26, 6.974, 15.362], [3.942, 8.718, 17.893], [5.612, 6.002, 14.138], [5.355, 10.292, 16.258], [8.028, 0.261, 15.745], [2.669, 0.359, 16.561], [0.919, 7.427, 16.386], [9.369, 0.422, 19.369]]}, "structure_after_r2SCAN": {"cell_angstrom": [10.5, 10.5, 29.0], "elements": "O O O Si O Si O Si O O O Si Si O Si O Si O O Si O O O Si Si O O O Si Si O Si O Si O Si O Si O Si O O Si O Si O O O O Si O O O O O O O O O O Si O Si O Si O O O O O Si O Hf Hf O Hf O O O O O O Hf O Hf Hf O Hf O Hf O O O O O Hf Hf Hf O O Hf O Hf O O O O Hf Hf O O O Hf O O O Hf O O Hf O O O Hf O O O O O O Hf O Hf O O O Hf O O Hf O O Hf O O O Ge O Ge Dy Dy O Dy O O Ge Dy O Ge O O O O O O O", "tags": "1110100110100011111010010000001110010101011001001011010100111100100011102221121221221211112211121112121211212121221211222122212121112122121212211111111111111111111111", "positions_angstrom": [[2.608, 5.78, 9.846], [4.378, 1.814, 12.025], [4.503, 0.367, 9.755], [3.048, 6.274, 8.402], [7.902, 6.814, 14.269], [3.704, 4.766, 5.937], [3.866, 1.414, 7.447], [4.584, 0.335, 11.38], [3.654, 4.891, 12.025], [5.513, 8.206, 5.322], [7.421, 5.338, 12.031], [8.765, 9.824, 6.255], [5.03, 0.634, 8.264], [2.208, 0.648, 5.498], [2.274, 8.95, 11.409], [6.042, 10.162, 11.714], [5.628, 7.265, 9.014], [8.45, 8.783, 11.571], [8.572, 1.552, 9.743], [8.962, 6.721, 6.446], [5.732, 3.803, 15.902], [8.94, 5.704, 7.726], [10.147, 10.12, 5.41], [3.673, 6.165, 11.015], [7.987, 1.631, 8.241], [7.657, 6.452, 5.475], [0.04, 3.918, 8.883], [5.44, 9.821, 7.372], [5.764, 9.775, 5.766], [8.961, 4.293, 8.522], [3.351, 9.997, 12.031], [6.83, 8.766, 11.382], [1.026, 1.38, 9.116], [3.611, 1.467, 5.847], [2.461, 5.691, 5.334], [5.175, 5.218, 15.366], [8.666, 0.412, 7.444], [9.087, 1.937, 11.226], [1.766, 6.825, 7.581], [0.974, 10.258, 9.052], [6.324, 6.992, 7.519], [7.978, 4.412, 9.778], [6.815, 6.318, 13.148], [6.371, 1.542, 8.314], [6.106, 6.777, 5.914], [9.444, 0.578, 12.05], [8.414, 3.063, 7.592], [5.112, 5.533, 5.511], [2.12, 9.423, 9.858], [1.471, 6.856, 5.972], [6.502, 8.372, 9.817], [10.104, 9.771, 9.791], [4.819, 0.511, 5.17], [6.27, 7.685, 12.45], [8.879, 8.308, 6.851], [5.617, 3.635, 10.668], [3.632, 4.993, 7.557], [3.628, 3.132, 5.524], [3.021, 7.517, 11.633], [-0.01, 2.758, 11.148], [9.827, 9.627, 11.383], [5.184, 6.259, 10.296], [1.202, 9.896, 5.917], [1.726, 8.403, 5.437], [7.128, 4.041, 11.11], [1.096, 9.805, 7.521], [4.09, 7.516, 8.6], [7.354, 10.024, 5.438], [7.872, 2.786, 11.874], [2.516, 3.124, 10.223], [0.944, 2.858, 9.82], [10.402, 6.494, 5.704], [4.099, 8.515, 22.989], [9.356, 8.51, 23.001], [5.246, -0.238, 23.423], [2.879, 8.493, 19.292], [1.717, 3.208, 19.754], [0.32, 1.51, 21.604], [9.414, 6.85, 19.377], [5.572, 5.014, 21.604], [5.242, 3.265, 23.418], [9.552, 3.554, 14.312], [4.095, 5.011, 22.988], [8.102, 1.51, 21.418], [5.717, -0.036, 17.828], [1.437, -0.238, 21.886], [7.008, 1.543, 17.637], [7.408, 8.265, 15.812], [1.331, 8.426, 17.96], [8.354, 4.987, 19.295], [0.323, 8.512, 21.606], [8.097, 5.014, 21.417], [1.769, -0.18, 19.719], [9.659, 4.941, 17.518], [4.449, 5.01, 17.85], [1.432, 6.761, 21.882], [5.671, 3.311, 17.951], [3.112, 1.471, 19.262], [6.922, 6.793, 19.796], [2.806, -0.233, 23.362], [0.458, 6.664, 18.061], [-0.001, 6.756, 23.416], [3.114, 4.973, 19.373], [5.242, 6.762, 23.42], [3.526, 5.092, 15.31], [6.916, -0.167, 19.684], [8.06, -0.238, 23.38], [5.571, 6.659, 18.207], [4.096, 1.511, 22.991], [4.239, -0.358, 19.141], [2.845, 5.008, 21.399], [8.993, 7.489, 16.699], [1.433, 3.26, 21.884], [2.851, 8.523, 21.401], [9.516, 3.284, 19.508], [5.577, 8.515, 21.609], [8.357, 1.527, 19.204], [4.183, 6.796, 19.674], [2.802, 3.263, 23.357], [9.354, 1.508, 23.001], [0.317, 5.009, 21.601], [4.455, 1.593, 17.484], [8.057, 6.762, 23.374], [6.687, 3.262, 21.9], [-0.001, 3.259, 23.418], [1.807, 1.691, 17.724], [2.849, 1.51, 21.4], [0.427, 0.756, 15.418], [2.803, 6.764, 23.352], [6.766, 8.515, 17.822], [8.2, 8.524, 19.344], [4.256, 3.18, 19.494], [9.351, 5.008, 23.0], [9.605, 1.787, 17.504], [8.056, 3.261, 23.374], [8.106, 8.52, 21.418], [0.503, 3.323, 18.023], [0.003, -0.241, 23.421], [1.659, 6.748, 19.793], [6.691, -0.237, 21.903], [1.684, 5.039, 17.99], [5.576, 1.512, 21.61], [6.686, 6.763, 21.901], [1.113, 3.47, 15.95], [6.982, 3.191, 19.684], [2.009, 2.581, 13.544], [3.948, 3.329, 11.262], [5.77, 6.609, 16.064], [3.76, 8.753, 15.954], [0.564, -0.127, 17.477], [2.46, 1.639, 15.536], [1.075, 5.401, 13.852], [9.004, 1.491, 15.405], [0.731, 9.019, 12.019], [6.954, 5.048, 17.93], [0.822, 3.627, 14.184], [9.521, 5.668, 15.393], [3.156, 7.715, 14.647], [2.254, 6.219, 14.965], [3.925, 7.928, 17.512], [5.636, 5.471, 13.817], [5.387, 9.496, 15.893], [8.089, -0.481, 15.461], [2.68, -0.432, 16.171], [0.916, 6.648, 16.003], [9.351, -0.398, 18.942]]}, "notes_on_the_results": {"known_limit": "Where our DFT code holds a lanthanide's 4f shell in the core, it uses pslibrary's PAW files with an added f projector. That projector was set by agreement with VASP, so a repeat in VASP isn't wholly independent. "}, "run_times": ["melt and quench of 2 cells with the learned potential PET-MAD, 64 runs (166 atoms): 1,964 to 5,375 s each on 4 vCPUs (AMD EPYC, Intel Xeon).", "r²SCAN relaxation in our DFT code, 128 runs (166 atoms): 105 to 1,311 s each on 16 vCPUs (AMD EPYC, Intel Xeon).", "HSE06 single point in our DFT code, 4 runs (166 atoms): 472 to 553 s each on 16 vCPUs (AMD EPYC)."]}